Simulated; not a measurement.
{"what": "The passage of one Ni atom through graphene with a six-atom hole (one ring) whose 6 rim atoms are replaced by N.", "series": ["Metals through graphene with a six-atom hole (one ring) whose 6 rim atoms are replaced by N (the metal changes)", "Ni through openings in graphene (the opening changes)"], "method": "Plane-wave PAW DFT in our DFT code, with a smooth cutoff about 510 eV, Gaussian smearing of 0.05 eV, a dipole correction and a search for lower electronic states at each minimum and top. Structures, and every value that names no other method, are from r²SCAN+rVV10 on a shifted 2×2 k-mesh, at its own lattice constant. The values of HSE06+rVV10, rev-vdW-DF2, RPBE are single points at those structures, and not their own minima or saddles. HSE06's rVV10 has our DFT code's own fitted damping. RPBE has no dispersion. Each value under energies includes the change that r²SCAN+rVV10 gave on a shifted 4×4 k-mesh. The periodic cell is neutral, with one guest, and the sheet free-standing, with no substrate, metal film or field. Energies are static, with no zero-point or thermal terms, and with collinear spin and no spin–orbit coupling.", "search": "The learned potential PET-MAD-S 1.6 proposed the structures: it dropped the atom on up to ten spots of each face (or of one, where they're alike) and put it at 16 random places in the sheet, all within 3.4 Å of the defect's middle. The minima and tops given here were then relaxed in r²SCAN+rVV10, with every atom free and the cell fixed, the tops by a climbing elastic band. The atom was also dropped into the widest channel in r²SCAN+rVV10 itself. The path is the lowest over all those hops, which may be joined through copies by symmetry. Hops that looked far lower than the highest weren't climbed. No path was tried on which the atom stays behind in place of one of the sheet's, so a lower route may exist.", "lab_check": "The barriers are unchecked, as we found no measured one for a metal's passage through a known opening. Against related measurements, mostly on supported sheets or bulk crystals, r²SCAN+rVV10 missed two of our marks. Taking a top under the free atom's energy plus 0.3 eV as passable, it gave 4 of 5 reported outcomes (3 of them inferred with DFT's help), but not the only one that was blocked, Au at bilayer silica. For K on graphene it gave a binding 46% (0.46 eV) stronger, and a height just over 7% lower, than those on graphite, against marks of 25% and 7%. It met our marks on 6 bond lengths in graphene's holes (1.2% off on average; 4 are EXAFS fits of N-doped carbon powders) and on adatoms' sites and magnetism (5 of 6 right, but not Co's site).", "known_errors": "The search can miss a lower path or minimum. A second one, with other random starts and twice the effort, moved 5 of 58 random cases' barriers by over 0.1 eV: one down by 0.4 eV (53%), and four up by 8 to 14%. Another learned potential led DFT to a barrier over 0.1 eV lower in 2 of 27 (by 4 to 5%), and to such a deeper minimum in 1 of 28 (by 7% of its binding). Cells about twice as large moved 10 barriers by 0.05 eV on average (1.5% of their mean, but 45% of the smallest), and their binding energies by up to 7%, though the cases that depend most on the k-mesh weren't among them. In 4 cases VASP, on the same structures, differed by up to 0.02 eV in the barrier (at most 8%) and up to 0.13 eV in the binding energy (29% of that one).", "definitions": "A minimum counts if the guest has pulled none of the sheet's atoms from its place and lies within 4.2 Å of the defect's axis, or else only where no other was found. A landing is the lowest such one that an atom dropped from that side relaxed into, which can lie within the sheet, or at which the proposed paths stopped at over 0.5 Å from the middle on that side, if the way from there has the same top. A barrier is the path's top over that landing, so it leaves out the energy to get away again afterwards. The binding energy is the free atom's and the empty sheet's, less that of the deepest minimum that counts, which needn't lie on the path. A height is over the sheet's middle plane, as that lies about the atom. The solid metal is fcc Ni.", "empty_sheet": {"cell": "C60N6", "unstrained_lattice_constant_A": 2.455, "faces_are_alike": true, "widest_straight_channel_radius_to_the_nuclei_A": 2.84, "buckling_A": 0.01, "cell_moment_muB": {"r²SCAN+rVV10": 0.0, "HSE06+rVV10": 0.0, "rev-vdW-DF2": 0.0, "RPBE": 0.0}, "work_function_of_the_upper_face_eV": 4.77, "about": "This is the lowest form that was found from starts near the plain cut. One whose atoms have hopped to other sites could be lower.", "largest_move_as_the_opening_relaxed_A": 0.07}, "free_atom_moment_muB": {"r²SCAN+rVV10": 2.0, "HSE06+rVV10": 2.0, "rev-vdW-DF2": 2.0, "RPBE": 2.0}, "outcome": "From above the atom relaxes as far as it does from below, so no barrier was found on the way in. What holds it back is the depth of its minimum. In r²SCAN+rVV10 the opening holds the atom 3.3 eV more tightly than the perfect sheet does, so getting away costs more than passing.", "energies": {"barrier_from_above_eV": {"r²SCAN+rVV10": 0.0}, "binding_energy_eV": {"r²SCAN+rVV10": 4.5, "HSE06+rVV10": 4.12, "rev-vdW-DF2": 4.44, "RPBE": 3.8}, "deepest_minimum_over_the_solid_metal_eV": {"r²SCAN+rVV10": 0.35}, "deepest_minimum_over_an_adatom_on_the_perfect_sheet_eV": {"r²SCAN+rVV10": -3.3, "HSE06+rVV10": -3.55, "rev-vdW-DF2": -2.93, "RPBE": -3.04}}, "agreement": {"binding_energy": "The 4 functionals span 0.70 eV (16% of r²SCAN+rVV10's value), and agree on the sign."}, "landing_from_above": {"height_A": -0.0, "nearest_neighbours_A": {"N": [1.96, 1.96]}, "guest_hirshfeld_moment_muB": 1.06, "guest_bader_charge_e": 0.82, "largest_move_of_a_sheet_atom_A": 0.05, "cell_moment_muB": {"r²SCAN+rVV10": 1.2, "HSE06+rVV10": 1.0, "rev-vdW-DF2": 1.14, "RPBE": 1.14}, "about_the_moments": "On the finer k-mesh r²SCAN+rVV10 gives the cell 1.44 μB, so these moments, and the splitting of any levels, come partly from the coarser one.", "work_function_of_the_upper_face_eV": 4.07}, "structures": {"about": "Cartesian positions in Å, from r²SCAN+rVV10, of the guest and of 24 of the sheet's atoms about its way.", "cell": [[14.728, 0.0, 0.0], [-7.364, 12.755, 0.0], [0.0, 0.0, 14.0]], "empty": ["C -1.16 3.50 0.00", "N 0.00 2.84 0.00", "C -1.22 4.94 0.00", "C 2.45 -2.76 0.00", "N 2.46 -1.42 0.00", "N 2.46 1.42 -0.01", "C 3.62 0.74 -0.01", "C 1.16 3.50 -0.01", "C 2.45 2.76 -0.01", "C 1.22 4.94 0.00", "C 3.62 -0.74 -0.01", "C 4.89 -1.41 -0.01", "C 4.89 1.41 -0.01", "C 3.67 3.53 -0.01", "C -3.62 0.74 0.01", "C -2.45 -2.76 0.01", "C -1.16 -3.50 0.01", "C -3.62 -0.74 0.01", "N -2.46 -1.42 0.01", "N -2.46 1.42 0.00", "C -3.66 3.53 0.00", "C -2.45 2.76 0.00", "N 0.00 -2.84 0.00", "C 1.16 -3.50 0.00"], "landing_from_above": ["Ni 0.53 0.92 0.00", "C -1.16 3.48 0.00", "N 0.03 2.81 0.00", "C -1.21 4.92 0.00", "C 2.44 -2.76 0.00", "N 2.44 -1.41 0.00", "N 2.42 1.43 0.00", "C 3.60 0.73 0.00", "C 1.20 3.53 0.00", "C 2.46 2.81 0.00", "C 1.23 4.95 0.00", "C 3.60 -0.73 0.00", "C 4.88 -1.41 0.00", "C 4.87 1.41 0.00", "C 3.67 3.54 0.00", "C -3.60 0.73 0.00", "C -2.45 -2.76 0.00", "C -1.17 -3.50 0.00", "C -3.61 -0.75 0.00", "N -2.45 -1.42 0.00", "N -2.44 1.41 0.00", "C -3.66 3.52 0.00", "C -2.44 2.76 0.00", "N -0.01 -2.84 0.00", "C 1.16 -3.50 0.00"]}, "run_times": ["relaxation with r²SCAN+rVV10 in our DFT code (2 atoms): 4 s on 8 vCPUs (AMD EPYC).", "starting structures, relaxed by the learned potential PET-MAD-S 1.6 (66 atoms): 56 s on 4 vCPUs (AMD EPYC).", "r²SCAN+rVV10 relaxations in our DFT code, with searches for lower electronic states, 8 runs (66 to 67 atoms): 69 to 331 s each on 16 vCPUs (AMD EPYC).", "a search for resting places and paths, by the learned potential PET-MAD-S 1.6 (67 atoms): 85 s on 8 vCPUs (Intel Xeon).", "single points in our DFT code, with searches for lower electronic states, by r²SCAN+rVV10, rev-vdW-DF2, RPBE, 3 runs (1 to 67 atoms): 134 to 559 s each on 16 vCPUs (AMD EPYC).", "HSE06+rVV10 single point in our DFT code, started from r²SCAN+rVV10's, with searches for lower electronic states, 3 runs (1 to 67 atoms): 32 to 34 s each on one H200.", "r²SCAN+rVV10 relaxation of the solid metal in our DFT code (1 atoms): 9 s on 8 vCPUs (AMD EPYC)."]}